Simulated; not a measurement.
{"formula": "Ba3Pt3In", "space_group": "C2/m", "property": "plasma frequency and Fermi velocity", "method": {"name": "r²SCAN", "program": "The DFT code and BoltzTraP2 26.3.1", "known_error": "In our tests on 28 metals, its plasma frequencies missed the measured ones by 13% in the median and were mostly too high, most of all in the magnets Fe and FeSn, at 1.7 and 2.6 times the measured."}, "notes": ["BoltzTraP2 interpolated the bands from 1101 irreducible k-points. The sums over the Fermi surface are at 300 K, without spin–orbit coupling. The plasma frequency is Drude's, unscreened. All electrons are taken to have one mean free path λ, which isn't calculated. Correlations that make electrons heavier are left out."], "values": {"plasma_frequency_eV": 2.22, "rms_fermi_velocity_1e5_m_per_s": 3.44, "resistivity_times_mean_free_path_1e-16_ohm_m2": 38.7, "lowest_plasma_frequency_eV": 1.94, "highest_plasma_frequency_eV": 2.4, "resistivity_times_mean_free_path_along_best_axis_1e-16_ohm_m2": 33.6, "resistivity_times_mean_free_path_along_worst_axis_1e-16_ohm_m2": 47.5}, "structure": {"cell": {"a": 12.28, "b": 4.535, "c": 15.711, "beta": 112.2}, "sites": [["Ba", "4i", 0.0114, 0, 0.3716], ["Ba", "4i", 0.1011, 0, 0.9259], ["Ba", "4i", 0.2375, 0, 0.2264], ["Pt", "4i", 0.3791, 0, 0.4652], ["Pt", "4i", 0.3895, 0, 0.9227], ["Pt", "4i", 0.4452, 0, 0.761], ["In", "4i", 0.2595, 0, 0.5856]], "relaxed_in": "r²SCAN", "starting_structure": "a calculated one from the Alexandria database"}, "ground_state": {"method": "r²SCAN", "program": "dft", "energy_above_hull_meV_per_atom": 42, "magnetic_order": "none"}, "notes_on_the_results": {"notes": ["The plasma frequency is 2.40 eV along b, 2.30 at 5° from [101] and 1.94 at 10° from [10−1], with a root mean square of 2.22. On their own k-mesh, these sums have 0.46 states per eV and atom at the Fermi level.", "The resistivity times λ is 33.6 × 10⁻¹⁶ Ω m² along b, 37.5 at 15° from [101] and 47.5 along [10−1], with a harmonic mean of 38.7."]}, "run_times": {"this_property": ["r²SCAN single point with band energies, 8 runs (14 atoms, 120 k-points): from 26 s (bands at 551 k-points) to 78 s (bands at 320 k-points) on 16 vCPUs, summing to 6.3 min.", "BoltzTraP2, band interpolation and Boltzmann transport, 4 runs (14 atoms, 6 bands): from 2 s (58 irreducible k-points) to 6 s (1,101 irreducible k-points) on 4 vCPUs (AMD EPYC), summing to 14 s.", "Together these used 1.7 vCPU-hours."]}}